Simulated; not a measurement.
{"formula": "MnSbF4", "space_group": "I4_1/amd", "property": "Mössbauer parameters", "of": {"nucleus": "121Sb"}, "method": {"name": "r²SCAN", "program": "dft", "known_error": "In our tests its isomer shifts missed 16 measured ones by 0.5 mm/s on average, and its quadrupole couplings missed 83 measured ones of various elements, three of them Sb's, by 10% in the median."}, "notes": ["Those differ slightly, which adds to the error of any difference between the runs, and can by itself fail a check.", "The parameters are for atoms at rest. Velocities are for the γ ray of 37.13 keV. They are calculated without the U, on the structure and in the magnetic order that r²SCAN+U gave. The coupling is eQVzz, for the ground level's tabulated quadrupole moment Q of −543 mb (Stone, IAEA, INDC(NDS)-0833, 2021).", "The hyperfine field rests on the calculated magnetic order, leaves out its orbital and dipolar parts, and isn't given as a value. At Sb in Pd₂MnSb it was 15% too large (Phys. Rev. C 13, OSTI 7362589).", "The isomer shift is against InSb, from the density at the nucleus by a straight line that is fitted to the measured shifts of 16 sites. In our tests that line put InSb itself at +0.47 mm/s, and not at zero. How well it ranks similar crystals hasn't been tested.", "Spin–orbit coupling is left out, which can move the gradients at and beside Sb. In our tests it moved some heavy elements' by next to nothing, and Bi's in Bi₂Se₃ by over half.", "The gradients are those of the magnetic state, whose order, uneven filling of the orbitals or slight distortion can give a site a gradient or an asymmetry that the structure's symmetry forbids.", "The remaining notes are on the crystal's structure and ground state.", "In our tests on five chlorides and bromides, the gap in r²SCAN with a U was up to 1.5 eV too narrow. We have tested no fluoride, whose gap may be several eV too narrow.", "r²SCAN+U can choose the wrong magnetic order, or give one to a crystal that really has none."], "structure": {"origin_choice": 2, "cell": {"a": 8.003, "c": 5.961}, "sites": [["Mn", "4a", 0, 0.75, 0.125], ["Sb", "4b", 0, 0.25, 0.375], ["F", "16h", 0, 0.0136, 0.7375]], "relaxed_in": "r²SCAN+U (U = 1.7 eV on Mn)", "starting_structure": "a calculated one from the Alexandria database"}, "values": {"sites": {"Sb": {"isomer_shift_mm_per_s": -9.16, "quadrupole_coupling_mm_per_s": 30.86, "Vzz_1e21_V_per_m2": -70.4, "asymmetry": 0, "Vzz_axis": "along c", "contact_hyperfine_field_T": null}}}, "ground_state": {"method": "r²SCAN+U", "program": "dft", "energy_above_hull_meV_per_atom": 373, "magnetic_order": "antiferromagnetic"}, "notes_on_the_results": {"notes": ["At Sb the calculation gives a contact hyperfine field of size 54.6 T.", "By Löwdin's projections, Sb's valence shell holds 1.90 s and 1.83 p electrons, of which the p orbital along the axis of Vzz holds 1.03 electrons, and the two across it 0.40 each on average. These counts move charge from anions to cations, so they compare only between sites with like neighbours, and to about 0.03 electron. In our tests such counts followed large changes of a gradient, but not always those of about 10%. In a few test crystals an s electron was worth about −19 mm/s of shift, and a p electron +1."]}, "run_times": {"this_property": ["r²SCAN single point, 2 runs (12 atoms, spin-polarised): 11 s (45 k-points) and 57 s (256 k-points) on 4 vCPUs (AMD EPYC).", "r²SCAN single point with electric field gradients (12 atoms, 256 k-points, spin-polarised): 96 s on 4 vCPUs (AMD EPYC).", "r²SCAN single point (12 atoms, 256 k-points, spin-polarised): 1.7 min on 4 vCPUs (AMD EPYC).", "Together these used 18 vCPU-minutes."]}}